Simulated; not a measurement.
{"formula": "TmCu3Fe4O12", "space_group": "Im-3", "property": "lattice thermal conductivity", "of": {"temperature_K": 600}, "method": {"name": "the phonons' Boltzmann equation with three-phonon, four-phonon and isotope scattering but none by spins, and wave-like tunnelling between branches, on forces from r²SCAN+U", "program": "Our DFT code, phono3py 4.13 and FourPhonon 1.3, with our own scripts for the force constants", "known_error": "In our tests near 300 K, some in PBEsol, crystals that were too anharmonic for this method or had imaginary modes came out at 0.3 to 4 times the measured value."}, "notes": ["The forces are those of the antiferromagnetic state that was calculated, at 0 K. Heat that the spins carry is left out, and so is their scattering of phonons. That scattering would lower the lattice's part, above all where the spins are disordered. In our test at 300 K, MnF₂, MnO and MnTe, and NiO and Fe₂O₃ with a U, came out at 0.7 to 1.4 times their measured conductivities, but Cr₂O₃ at 3.4 times.", "Wavevectors q are in the reciprocal axes of the conventional cell.", "Our tests of these vibrations against measurement had no crystal with a partly filled 4f shell in the core.", "The remaining notes are on the crystal's structure and ground state.", "The measured crystal that matches it was made under high pressure, and may be only metastable at normal pressure.", "Tm is calculated as trivalent, with its 4f electrons held in the core, so their moment and levels are left out. Its PAW file is pslibrary's, regenerated with an added f projector that was set by agreement with VASP.", "r²SCAN binds monovalent Cu in oxides too weakly against divalent Cu and the metal, by about 0.1 eV for each Cu atom in our test against measurement. So it makes Cu₂O unstable against CuO and Cu, though the real one is stable. Tm's empty 4f level may really lie below the conduction band, and narrow the gap.", "In our tests on oxides, the gap in r²SCAN with a U missed measured ones by 0.5 eV on average, and was about as often too wide as too narrow.", "r²SCAN+U can choose the wrong magnetic order, or give one to a crystal that really has none."], "caution": "Some of these results are doubtful; see the notes after them.", "values": {"conductivity_W_per_m_K": null}, "structure": {"cell": {"a": 7.348}, "sites": [["Tm", "2a", 0, 0, 0], ["Cu", "6b", 0, 0.5, 0.5], ["Fe", "8c", 0.25, 0.25, 0.25], ["O", "24g", 0, 0.1641, 0.3071]], "relaxed_in": "r²SCAN+U (U = 2.5 eV on Fe)", "starting_structure": "a measured one from the Crystallography Open Database"}, "ground_state": {"method": "r²SCAN+U", "program": "our DFT code", "energy_above_hull_meV_per_atom": 39, "magnetic_order_without_4f_moments": "antiferromagnetic"}, "notes_on_the_results": {"notes": ["The conductivity isn't settled, since at 600 K the calculated widths of its phonons are on average 19.1% of their frequencies, counting none as over 100%, and we trust this perturbation theory only up to 8%. Without four-phonon scattering, whose calculated rates are unsure once they are so high, the mean width would be 11.3%. The fitted force constants give no imaginary phonon.", "The solution itself came to 1.20 W/(m K), as a mean over directions. That and the figures below may be far off, and count as no values. In our tests, crystals that were too anharmonic mostly came out at 0.4 to 0.9 times their measured conductivities, but CuI at 4 times. The force constants were fitted to the forces in 26 randomly displaced supercells, with Born charges found by perturbation theory in our DFT code with PBEsol+U, on the crystal as relaxed in that, with a U of 3.5 eV on Fe.", "The heat capacity is 3.88 MJ/(m³ K). In displacements as large as classical thermal motion's, the cubic forces are 20% of the harmonic ones. The strongest bonds set that figure, which says little of a loosely held atom. Over all the modes, most of which carry little heat, the phonons' widths are on average 19.1% of their frequencies, and would be 11.3% without four-phonon scattering. Four-phonon collisions make 26% of the scattering of those that carry the heat.", "Half of the heat is carried by phonons below 237 cm⁻¹, and nine tenths below 573, in a spectrum that reaches 641. Half is carried by free paths of over 0.35 nm, in modes that hold 11% of the heat capacity. Half is carried by phonons that are faster than 1.8 km/s, and half by those that live longer than 0.21 ps. These medians follow whichever modes still carry the heat, so more scattering can raise them.", "By frequency, in steps of 100 cm⁻¹ from zero, the shares of the heat are 20, 20, 22, 7, 5, 21 and 6%. By branch, counted from the lowest at each wavevector, the first 6 carry 2, 1, 5, 7, 8 and 7%, and the other 54 together 71%.", "These are the 8 modes with the largest shares of the heat on this mesh of 343 wavevectors, each with its number of equivalent wavevectors, its frequency, speed and lifetime, and their joint share: branch 3 at q = (1/7, 1/7, 0), ×12, 39 cm⁻¹, 4.0 km/s, 0.70 ps, 4.2%; branch 5 at q = (2/7, 0, 0), ×6, 54 cm⁻¹, 4.0 km/s, 0.74 ps, 1.9%; branch 6 at q = (2/7, 1/7, 1/7), ×24, 119 cm⁻¹, 6.6 km/s, 0.08 ps, 1.8%; branch 15 at q = (3/7, 3/7, 2/7), ×24, 205 cm⁻¹, 3.3 km/s, 0.32 ps, 1.6%; branch 6 at q = (3/7, 1/7, 0), ×12, 146 cm⁻¹, 4.9 km/s, 0.21 ps, 1.2%; branch 4 at q = (1/7, 1/7, 0), ×12, 41 cm⁻¹, 4.1 km/s, 0.17 ps, 1.1%; branch 4 at q = (2/7, 1/7, 1/7), ×24, 66 cm⁻¹, 3.8 km/s, 0.13 ps, 1.1%; branch 6 at q = (1/7, 1/7, 0), ×12, 73 cm⁻¹, 6.9 km/s, 0.06 ps, 1.0%. The modes nearest Γ also stand for the longer waves that the mesh misses, so their shares, and those of the lowest frequencies, depend on the mesh. The four-phonon rates are sampled at random, so the lifetime and share of a mode that is scattered mostly that way can be far off.", "It would be 19% higher without four-phonon scattering, 1% higher with one isotope of each element, and the same by relaxation times. Tunnelling between modes gives 70% of it, or 0.84 W/(m K), which is left out of the shares of the heat above. In grains of 100 nm, whose walls scatter every phonon, it is 1.20 W/(m K), or 100% as much. That includes 0.84 W/(m K) of tunnelling, which was calculated again with the walls' scattering added to the modes' widths. Of the heat in those grains, tunnelling aside, half is carried below 238 cm⁻¹ and nine tenths below 574, and the lowest three branches carry 8%. Tunnelling isn't calculated again for the mean values without four-phonon scattering and with one isotope of each element, but is held at 0.84 W/(m K).", "By the fitted force constants, the lowest optical mode at Γ is 15 cm⁻¹, with 67% of its kinetic energy on Tm, 12% on O and 11% on Fe; and the lowest mode of the waves that double the cell, at N, is 33 cm⁻¹, moving the atoms mostly across the wavevector, with 92% of its kinetic energy on Tm. Under 40 cm⁻¹ the fit can be off by tens of cm⁻¹, and can hide a weak instability. A mode can be low because its atoms are heavy, so these shares needn't show which atom is held most loosely.", "At 600 K its phonons are strongly damped. Heat then also shifts their frequencies, which is left out, and can change the value by a third or more. The 4f levels of Tm, which scatter phonons and hold heat in a real crystal, are left out.", "In its harmonic spectrum, by frozen waves, a mode at Γ or on the zone's boundary is too soft, beside the calculation's noise, to be sure of its frequency or that it's real."]}, "run_times": {"this_property": ["Drawing of randomly displaced supercells: 3 s on 4 vCPUs (AMD EPYC).", "Our DFT code, r²SCAN+U single point, 30 runs (spin-polarised): from 71 s (120 atoms, 2×2×2 k-mesh) to 7.2 min (200 atoms, 12 k-points) on 16 vCPUs (AMD EPYC), summing to 78 min.", "Our DFT code, PBEsol+U single point (40 atoms, 3×3×3 k-mesh, spin-polarised): 19 s on 4 vCPUs (AMD EPYC).", "Our DFT code, PBEsol+U single point, 2 runs (40 atoms, spin-polarised): 16 s (5×5×5 k-mesh) and 17 s (128 k-points) on 16 vCPUs.", "Our DFT code, PBEsol+U relaxation (40 atoms, 54 k-points, spin-polarised, 6 steps): 36 s on 16 vCPUs (AMD EPYC).", "Our DFT code, PBEsol+U single point with band energies, 2 runs (40 atoms, 5×5×5 k-mesh, spin-polarised): 24 s (bands at 19 k-points) and 38 s (bands at 37 k-points) on 16 vCPUs (AMD EPYC).", "Our DFT code, PBEsol+U DFPT permittivity and Born charges with their ground state (40 atoms, 5×5×5 k-mesh, 8×8×8 k-mesh for the field's response in a reduced basis, spin-polarised): 9.0 min on 32 vCPUs (AMD EPYC).", "phono3py and FourPhonon, phonon Boltzmann transport with three-phonon scattering and randomly sampled four-phonon processes, after a fit of force constants to given forces (20 atoms, 343 three-phonon q-points): 2.1 min on 16 vCPUs (AMD EPYC).", "Together these used 27 vCPU-hours."]}}